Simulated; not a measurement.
{"formula": "Cu2Au3Zn", "space_group": "Cmmm", "property": "orbital make-up of the electronic states", "method": {"name": "r²SCAN, with Löwdin's projections of the states", "program": "our DFT code", "known_error": "In our tests on 61 crystals, our DFT code and VASP agreed within 0.05 eV on a centre and 1 point on a share nine times in ten, but another choice of orbitals often changes a share by 10 to 60% of itself, and typically moves a centre by 0.1 eV, or by 0.3 for an early metal's d and 0.7 for a metal's p."}, "notes": ["Our DFT code projects the states on free atoms' orbitals, made orthogonal by Löwdin's method, and our own script averages over energy, so counts and shares are approximate.", "A shell's centre is the mean energy of the middle 80% of its filled states, over all its element's atoms, and its marks are the means around their 10% and 90% points. Its count includes its share of the bonds, so a formally empty shell has one too.", "In our tests against measurement (in arXiv:1505.05245 and arXiv:2007.11150), r²SCAN put the d states of Zn and Cd 1.6 to 3.2 eV too high.", "Energies are from the Fermi level, and states are counted down to −12 eV, or −17 for Zn 3d. A shell may have gaps between its marks, so its centre is a mean and needn't be a level. Weight in a distant band can pull a mark far out, and the centre too.", "Densities of states are of both spins, and are converged to about 5%, except beside narrow peaks and in dips. Those at the Fermi level are averaged over about 0.1 eV, so beside a steep edge they take in its tail.", "These states are calculated without spin–orbit coupling, which would split Au 5d."], "caution": "Some of these results are doubtful; see the notes after them.", "values": {"filled_shells": {"Cu 3d": {"electrons_per_atom": 9.8, "centre_eV": -2.57, "lower_mark_eV": -4.6, "upper_mark_eV": -1.9}, "Au 5d": {"electrons_per_atom": 9.8, "centre_eV": -4.93, "lower_mark_eV": -6.6, "upper_mark_eV": -2.7}, "Zn 3d": {"electrons_per_atom": 10.0, "centre_eV": -7.84, "lower_mark_eV": -8.1, "upper_mark_eV": -6.5}}, "states_at_the_fermi_level_per_eV_per_atom": 0.29, "mean_states_per_eV_per_atom_in_ranges_from_the_fermi_level": {"−1.5 to 0 eV": 0.31, "−0.3 to 0 eV": 0.29, "0 to 0.3 eV": 0.28, "0 to 1.5 eV": 0.25}, "shares_at_the_fermi_level_percent": {"Au 5d": 13, "Cu 3d": 13, "the rest": 73}, "states_at_the_fermi_level_per_eV_per_atom_of_its_element": {"Cu 3d": 0.11, "Au 5d": 0.077, "Zn 3d": 0.007}}, "structure": {"cell": {"a": 4.256, "b": 12.784, "c": 6.55}, "sites": [["Cu", "2a", 0, 0, 0], ["Cu", "2d", 0, 0, 0.5], ["Cu", "4i", 0, 0.3321, 0], ["Au", "4l", 0, 0.5, 0.2432], ["Au", "8n", 0, 0.1666, 0.2485], ["Zn", "4j", 0, 0.3375, 0.5]], "relaxed_in": "r²SCAN", "starting_structure": "a calculated one from the Alexandria database"}, "ground_state": {"method": "r²SCAN", "program": "our DFT code", "energy_above_hull_meV_per_atom": 4, "magnetic_order": "none"}, "notes_on_the_results": {"notes": ["Within 1.5 eV of the Fermi level the density of states, per eV and atom and averaged over about 0.1 eV, is highest (0.38) at the lower end of that range. Within 1.5 eV of the Fermi level it is lowest (0.21) at the upper end of that range.", "The rest of the states lies in shells that aren't named, such as most elements' outer s, or in no orbital, as between the atoms. At the Fermi level it is so large that the named shells are a poor description. Most metals' empty p shells aren't projected on, so their neighbours' counts and shares take in part of that weight."]}, "run_times": {"this_property": ["Our DFT code, r²SCAN single point with density of states (12 atoms, 486 k-points, 2,560-point k-mesh for the density of states): 58 s on 16 vCPUs (AMD EPYC)."]}}